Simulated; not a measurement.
{"formula": "BaZrO3", "space_group": "Pm-3m", "property": "the elastic constants, and the bulk, shear and Young's moduli", "method": {"name": "small strains, starting from the crystal as relaxed in LDA", "program": "our DFT code", "run_in": "LDA", "as_run": ["Our DFT code strained the relaxed crystal, in LDA."], "in_general": "The cell is strained slightly along each independent direction, its atoms are relaxed, and the elastic constants are read from the stresses, in the ground state's own method and magnetic order. The moduli are Hill's means for a dense polycrystal at 0 K. They say how a perfect crystal gives at first, and nothing of when it yields or breaks. Our DFT code, VASP or ABINIT gives the forces and stresses, and our own scripts fit the constants to them. Outside our DFT code they also relax the atoms, and they correct VASP's stress for its cutoff."}, "notes": ["Our DFT code strained the relaxed crystal, in LDA."], "values": {"bulk_modulus_in_GPa": 175, "shear_modulus_in_GPa": 104, "Young's_modulus_in_GPa": 260}, "structure": {"cell": {"a": 4.147}, "sites": [["Ba", "1a", 0, 0, 0], ["Zr", "1b", 0.5, 0.5, 0.5], ["O", "3c", 0, 0.5, 0.5]], "relaxed_in": "LDA", "starting_structure": "a measured one from the Crystallography Open Database"}, "notes_on_the_results": {"notes": ["Elastic constants in GPa (atoms relaxed under strains of about 1%): C₁₁ = 351, C₁₂ = 87.5, C₄₄ = 88.0.", "A polycrystal, by Hill's mean: bulk modulus 175 GPa, shear modulus 104 GPa, Young's modulus 260 GPa, Poisson's ratio 0.25."]}, "run_times": {"this_calculation": ["Our DFT code, LDA relaxation in a fixed cell for the elastic constants, 2 runs (5 atoms, 256 k-points, 1 step): 11 to 12 s each on 4 vCPUs (Intel Xeon)."]}}